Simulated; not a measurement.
{"formula": "Fr2KAmCl6", "space_group": "Fm-3m", "property": "relaxed structure and formation energy", "method": {"name": "r²SCAN+rVV10", "program": "dft", "known_error": "On compounds of Pa to Cm in our tests, with or without rVV10, it missed over 50 measured formation enthalpies by 0.07 to 0.08 eV per atom and 147 volumes by 2.2% on average."}, "notes": ["DFT took every step of the relaxation. No distortion of lower symmetry was looked for, except any that an order of spins or orbitals brings, so the crystal may be unstable against one.", "The values with spin–orbit coupling rest on a further run, with no atom moved and the spins started along c. All the others leave it out. With Pa to Cm we haven't tested the coupling's effect on the formation energy against measurement, and it can differ much between functionals and between programs.", "The hull is built from a list of measured and predicted phases of these elements, in the same method. Most of those were relaxed by a learned potential and then loosely by DFT, which in a few left the potential's cell as it was.", "The density takes Am's mass number as 243.", "Our list of phases has no other structure of this formula, so none was compared.", "Nearly all the compounds of Am and Fr from which the hull is built are copies of like elements' compounds, so a missing competing phase is likelier than usual.", "A partly filled 5f shell has several states in r²SCAN, and a calculation can end in one that is up to 0.1 eV per atom above the lowest, with another gap and another ranking of the magnetic orders. In our tests against measurement, r²SCAN bound trivalent americium too weakly, by about 0.8 eV for each Am atom, and tetravalent by 0.4. So it can make americium divalent where it really isn't.", "The moments on americium are the spins alone, without the orbital moment. In trivalent americium, the usual kind, the orbital moment cancels the spin, so americium may really have no moment.", "Francium and americium have no stable isotopes, so this crystal is radioactive.", "With spin–orbit coupling a gap in r²SCAN+rVV10 is usually too narrow, so it needn't be nearer the real one than the gap without.", "r²SCAN+rVV10 can choose the wrong magnetic order, or give one to a crystal that really has none."], "caution": "Some of these results are doubtful; see the notes after them.", "structure": {"cell": {"a": 11.238}, "sites": [["Fr", "8c", 0.25, 0.25, 0.25], ["K", "4a", 0, 0, 0], ["Am", "4b", 0.5, 0.5, 0.5], ["Cl", "24e", 0.2609, 0, 0]], "relaxed_in": "r²SCAN+rVV10", "before_relaxation": {"source": "a guess, made by putting other elements into another crystal's structure, with its cell estimated from like compounds, by learned potentials and a fit to DFT's volumes", "space_group": "Fm-3m", "cell": {"a": 11.436}, "sites": [["Fr", "8c", 0.25, 0.25, 0.25], ["K", "4a", 0, 0, 0], ["Am", "4b", 0.5, 0.5, 0.5], ["Cl", "24e", 0.2645, 0, 0]]}}, "values": {"formation_energy_eV_per_atom": -2.365, "energy_above_hull_meV_per_atom": 12, "band_gap_eV": 0.66, "gap_is_direct": false, "least_direct_gap_eV": 0.73, "density_g_per_cm3": 4.4, "volume_Å3_per_atom": 35.48, "magnetic_order": "ferromagnetic", "kind_of_order_is_decided_in_this_method": false, "net_moment_μB_per_formula_unit": 6.0, "formation_energy_with_spin_orbit_eV_per_atom": -2.377, "band_gap_with_spin_orbit_eV": 0.48, "dimensions_of_bonding": 3, "is_polar": false, "nearest_neighbours_Å": {"Am–Cl": 2.69, "K–Cl": 2.93, "Fr–Cl": 3.98}, "neighbours": {"Fr": "12 Cl at 3.98 Å [FrCl₁₂ cuboctahedron]", "K": "6 Cl at 2.93 Å [KCl₆ octahedron]", "Am": "6 Cl at 2.69 Å [AmCl₆ octahedron]", "Cl": "1 Am at 2.69 Å, 1 K at 2.93 Å and 4 Fr at 3.98 Å"}, "lowest_mixture_of_other_formulas": [{"formula": "Fr3AmCl6", "space_group": "C2/c", "share_of_atoms": 0.667, "formation_energy_eV_per_atom": -2.373, "structure_is_by_analogy": true}, {"formula": "K2AmCl5", "space_group": "Pnma", "share_of_atoms": 0.267, "formation_energy_eV_per_atom": -2.411, "structure_is_by_analogy": true}, {"formula": "KCl", "space_group": "Fm-3m", "share_of_atoms": 0.067, "formation_energy_eV_per_atom": -2.288, "structure_is_from": "the Materials Project"}], "energy_above_that_mixture_meV_per_atom": 12}, "notes_on_the_results": {"notes": ["The formation energy is relative to bcc Fr (a calculated form, as the solid has never been made), bcc K, double hcp Am (antiferromagnetic in r²SCAN+rVV10, unlike the real metal) and Cl₂ molecules.", "The relaxed crystal is itself among the listed phases, one built by analogy with a form of Cs₂KSmCl₆.", "The magnetic order is undecided, since the lowest states are too close to rank with confidence. The spins lie 7.9 Å or more apart and hardly couple, so they would be paramagnetic at all but the lowest temperatures.", "A distortion to a lower symmetry strains the crystal by up to 1.5%, which is averaged out in the structure that is given.", "The band gap is indirect, from Γ to L. Both edges of the gap belong to the majority spin. The least direct gap within one spin lies at L. r²SCAN puts the filled 5f levels of americium too high and the empty ones too low, so the real gap may be much wider than r²SCAN's, as it was by 1.5 to 2 eV in our tests of three dioxides.", "Spin–orbit coupling changes the gap by at most a third, and on average narrows the direct gaps by under a third of the least one, so the bands are taken not to be inverted by it."]}, "run_times": {"relaxation_and_ground_state": ["r²SCAN+rVV10 single point, 10 runs (10 atoms, spin-polarised): from 38 s (4×4×4 k-mesh, light settings) to 58 s (3×3×3 k-mesh) on 4 vCPUs (Intel Xeon), summing to 7.6 min.", "r²SCAN+rVV10 single point, 6 runs (spin-polarised): from 25 s (20 atoms, 32 k-points, light settings) to 2.6 min (20 atoms, 64 k-points) on 16 vCPUs (Intel Xeon), summing to 5.8 min.", "r²SCAN+rVV10 relaxation, 4 runs (spin-polarised): from 40 s (10 atoms, 7×7×7 k-mesh, 2 steps) to 1.8 min (20 atoms, 36 k-points, 5 steps) on 16 vCPUs, summing to 4.6 min.", "r²SCAN+rVV10 single point with band energies, 3 runs (10 atoms, spin-polarised): from 18 s (50 k-points, bands at 14 k-points) to 41 s (5×5×5 k-mesh, bands at 61 k-points) on 16 vCPUs (Intel Xeon), summing to 89 s.", "r²SCAN+rVV10+SOC single point with band energies, 2 runs (10 atoms, 50 k-points): 2.6 min (bands at 14 k-points) and 5.1 min (with a search for the band edges over many further k-points) on 16 vCPUs (Intel Xeon).", "Together these used 5.7 vCPU-hours."]}}